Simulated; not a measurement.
{"title": "A matched pair for the selective deposition of TaN: TaCl₅, with no inhibitor, on Cu(111) and on SiOCH", "precursor": "TaCl₅ [tantalum pentachloride]", "series": ["Selective deposition: each precursor, with no inhibitor, on two surfaces. The first is bare Cu(111), and the second is methylated amorphous SiO₂ (a model of SiOCH), with 2.8 Si–CH₃ and 1.4 OH per nm²"], "method": "Plane-wave PAW DFT, on periodic slabs. Learned potentials quenched any glass and proposed the poses and paths, and r²SCAN+rVV10 refined the lowest, so it gives the structures, bond lengths and charges. The other functionals' energies are single points on those structures, with hybrids only where the slab has a gap. A lower pose or path may exist, and only a few sorts of first reaction were searched.", "known_errors": "Such calculations failed our test of whether they predict a measured selectivity. A kinetic rule, which we fixed beforehand, turned their energies into a call of growth on one surface, on the other, or with no selectivity. It was right for 22 of 50 published cases (44%), where always saying “no selectivity” is right for 25. Of the 25 selective cases it got 6 and had 3 backwards, and it called 9 of the other 25 selective. Where all the functionals agreed it was right for 19 of 38. On 24 further cases it got 11, as does that same guess. This tests the slabs, the energies and that rule together, and says nothing of any one energy's accuracy. The simpler comparisons of rates that are given here weren't tested themselves, and neither they nor the methods' agreement should be read as a forecast of whether or where a film grows. Each surface is one small, ideal patch, which is taken to stay as it is. A rate is that of the most reactive site that was found, however scarce, so a face with few such sites can seem as reactive as one with many. Steps, grain boundaries, dirt, later reactions, the precursor's decomposition in the gas and the growth of nuclei are left out, so a ratio of first steps' rates isn't a film's selectivity. This method's transition states missed our check against measurements: r²SCAN+rVV10 put 18 of 19, mostly of small molecules on silicon and metals, lower against the gas than experiments do, and was off by 0.38 eV on average (76% of their mean size, or 3.7 decades in a rate at 250 °C), and rev-vdW-DF2 by 0.30 eV (59%). A second check judged r²SCAN+rVV10's mean errors by pass marks that we fixed beforehand. Its measurements are mostly of small molecules, and its desorptions mostly of weakly bound ones, near 200 K. The 55 free-energy barriers to desorption from metals were 22% off, mostly too high, which passes, but is no better than guessing one value for all (rev-vdW-DF2 was 30% off, mostly too low, and misses). Without Au and Ag r²SCAN+rVV10's error is 32%, which would miss. The 31 on bare oxides and graphite were 18% off, which passes (rev-vdW-DF2 was 29% off, and misses). The 20 prefactors of desorption were 1.5 decades off, mostly too high, which only just passes, but is no better than guessing one value for all. The 16 free-energy barriers to a first reaction on metals were 26% off, mostly too low, which misses (rev-vdW-DF2 was 26% off, mostly too low, and misses). The 14 free-energy barriers to a layer's decomposition on metals were 51% off, mostly too high, which misses, and is no better than guessing one value for all (rev-vdW-DF2 was 50% off, and misses). The worst was four times too high, in a perfect layer that left its fragments no free site, and 3 more layers gave no value. The 10 chances that a precursor reacts at a collision were 4.2 decades off, too high in 8, which misses, and is no better than guessing one value for all (rev-vdW-DF2 was 4.0 decades off, too high in 8, and misses). About half of those references are our estimates from the dose that saturates a face, whereas the calculation is for its best site. The 12 chances that H₂ or CH₄ reacts at a collision with a metal were 1.6 decades off, too high in 12, which passes (rev-vdW-DF2 was 1.0 decades off, too high in 10, and passes). The 43 full layers' densities were 27% off, which misses. On metals the outcome was right for 42 of 43 molecules that react on heating, and 18 of 27 that leave whole, which misses. Another 5 of its slowest cases hadn't ended. No rate was checked for a precursor of Mo, Ru or Hf, on a native oxide, or for any precursor on a layer. The SiOCH slab may not be in its lowest form. ", "definitions": "Energies are electronic ones, in eV, with no zero-point term. A binding energy, a top and a reaction energy count from the surface and the molecule apart, and are negative where they lie lower. A reaction's top is its highest saddle, or what stands in for one, and its products may lie higher still. Its barrier is that top above the whole molecule's bound state, as it's given. No barrier was searched between that state and the gas or a path's start, so the desorption barrier is taken as the binding's size. A reaction's values are those of the site where its path was followed, and its product may lie lower at another. A table of the fastest reaction's rates takes each method's own fastest at each temperature. A star marks what is bound to the surface, and ·H a molecule or ligand that has taken up a hydrogen.", "rates": {"about": "Rates are by transition-state theory, from each named method's energies on r²SCAN+rVV10's structures, with a value for each temperature. The spread is the range of the methods' logarithms. rev-vdW-DF2 and optB88-vdW are close kin, so their agreement shows little. Gases are ideal, with their translation, rigid rotation, symmetry number and spin. Calculated vibrations are r²SCAN+rVV10's harmonic ones, of the whole molecule and of the surface's light atoms that it engages. A small imaginary one counts as real, and any under 50 cm⁻¹ is raised to that. Every site is taken to cover 0.2 nm², to match the calculated one, to ignore its neighbours and to trap each molecule that strikes it while it's empty. Desorption follows from that by detailed balance. “At once” marks a constant over kT/h, about 10¹³ s⁻¹, where this theory fails and no spread is given. A reaction's rate is how fast an unreacted site is converted for good, if that were its only reaction. A product can fall back until its by-product leaves, or until a further step uses it up, which is assumed to take a second. Only the time that a site spends unreacted is counted, so a rate can exceed that step's. The rate includes the wait for a molecule, so it can't exceed the collisions, and methods that all reach that limit may still differ on the barrier. Tunnelling, other conformers and a weakly bound molecule's free gliding are left out, so the spread isn't the whole error. These are single steps on an ideal face, and not rates of growth.", "celsius": [250, 400, 550], "pressures_Pa": {"precursor": 10}}, "surfaces": {"Cu(111)": {"is": "bare Cu(111)", "work_function_eV": {"r²SCAN+rVV10": 4.93}}, "SiOCH": {"is": "methylated amorphous SiO₂ (a model of SiOCH), with 2.8 Si–CH₃ and 1.4 OH per nm²", "note": "This is one patch of 1.5 nm² of one glass, whose sites differ from each other and from other patches'. It has strained small rings, and hollows about 5 Å deep. Its methyls are all on top, where a real low-k film also has them inside, and often pores.", "slab's_band_edges_from_the_vacuum_eV": {"r²SCAN+rVV10": {"highest_filled": -7.73, "lowest_empty": -1.43}, "HSE06-D3(BJ)": {"highest_filled": -8.57, "lowest_empty": -1.24}}}}, "precursor_on_the_clean_surfaces": {"Cu(111)": {"cell": "0.88 nm², 64 atoms before the gas, 4×4 k-points and 510 eV", "whole_molecule": {"held_by": "3 bonds between its Ta and the face's Cu and 6 bonds between its Cl and the face's Cu", "shortest_distances_Å": {"its Ta to the face's Cu": 2.52, "its Cl to the face's Cu": 2.42}, "its_most_stretched_bond": "Ta–Cl, by 10%", "bader_charge_of_the_bound_molecule_e": -0.6, "binding_energy_eV": {"r²SCAN+rVV10": -1.61, "rev-vdW-DF2": -0.98, "optB88-vdW": -1.0, "spread": "0.63 eV (39%)"}, "vibrations": "calculated", "desorption": {"log10_prefactor_per_second_at_400_C": 16.3, "log10_rate_constant_per_second": {"r²SCAN+rVV10": [2.1, 5.3, 7.3], "rev-vdW-DF2": [8.1, 10.0, 11.1], "optB88-vdW": [8.0, 9.9, 11.0], "spread": [6.0, 4.7, 3.8]}}}, "fastest_reaction_by_r²SCAN+rVV10_at_400_C": {"equation": "TaCl₅ → TaCl₄* + Cl*", "doubts": ["Some of these results are doubtful; see the notes after them."], "sort": "scission of its Ta–Cl bond", "lengths_at_its_top_Å": {"Ta–Cl, parting": 3.07}, "bader_charge_of_the_gas's_atoms_at_its_end_e": -0.82, "barrier_eV": {"r²SCAN+rVV10": 0.2, "rev-vdW-DF2": 0.23, "optB88-vdW": 0.23, "spread": "0.03 eV (15%)"}, "top_eV": {"r²SCAN+rVV10": -1.41, "rev-vdW-DF2": -0.75, "optB88-vdW": -0.77, "spread": "0.66 eV (47%)"}, "reaction_energy_eV": {"r²SCAN+rVV10": -2.05, "rev-vdW-DF2": -1.32, "optB88-vdW": -1.35, "spread": "0.73 eV (36%)"}, "vibrations": "calculated", "log10_prefactor_per_second_at_400_C": 12.4, "notes_on_the_results": {"doubts": ["By r²SCAN+rVV10 at 400 °C its product mostly falls back, so its rate rests on the assumed further step, and would be higher if that is quicker, as when its parts move apart on the metal or one of them desorbs.", "Its reaction energy is that of a lower form of the product, to which no way was calculated."]}}, "log10_rate_of_the_fastest_reaction_per_site_per_second": {"r²SCAN+rVV10": [3.8, 1.8, -0.8], "rev-vdW-DF2": [-1.0, -3.6, -5.3], "optB88-vdW": [-0.7, -3.4, -5.1], "spread": [4.8, 5.4, 4.5]}}, "SiOCH": {"cell": "1.45 nm², 109 atoms before the gas, 1×1 k-points and 540 eV", "whole_molecule": {"held_by": "1 bond between its Ta and the face's O and 1 hydrogen bond between its Cl and the face's H", "shortest_distances_Å": {"its Ta to the face's O": 2.27, "its Cl to the face's H": 2.46}, "bader_charge_of_the_bound_molecule_e": -0.05, "binding_energy_eV": {"r²SCAN+rVV10": -0.98, "rev-vdW-DF2": -0.8, "optB88-vdW": -1.02, "HSE06-D3(BJ)": -1.08, "ωB97M-V": -1.06, "spread": "0.28 eV (29%)"}, "vibrations": "calculated", "desorption": {"log10_prefactor_per_second_at_400_C": 17.3, "log10_rate_constant_per_second": {"r²SCAN+rVV10": [9.2, 11.0, 12.2], "rev-vdW-DF2": [10.9, 12.4, "at once"], "optB88-vdW": [8.9, 10.8, 12.0], "HSE06-D3(BJ)": [8.2, 10.3, 11.6], "ωB97M-V": [8.4, 10.4, 11.7], "spread": [2.7, 2.1, null]}}}, "fastest_reaction_by_r²SCAN+rVV10_at_400_C": {"equation": "O–H* + TaCl₅ → O–TaCl₄* + HCl", "sort": "exchange of its Cl with the face's O–H", "lengths_at_its_top_Å": {"O–H, parting": 1.34, "H–Cl, forming": 1.45, "Ta–O, forming": 2.02}, "barrier_eV": {"r²SCAN+rVV10": 0.64, "rev-vdW-DF2": 0.57, "optB88-vdW": 0.59, "HSE06-D3(BJ)": 0.65, "ωB97M-V": 0.76, "spread": "0.19 eV (30%)"}, "top_eV": {"r²SCAN+rVV10": -0.34, "rev-vdW-DF2": -0.24, "optB88-vdW": -0.43, "HSE06-D3(BJ)": -0.43, "ωB97M-V": -0.3, "spread": "0.19 eV (56%)"}, "reaction_energy_with_the_by_product_in_the_gas_eV": {"r²SCAN+rVV10": -0.38, "rev-vdW-DF2": -0.32, "optB88-vdW": -0.47, "HSE06-D3(BJ)": -0.54, "ωB97M-V": -0.5, "spread": "0.22 eV (58%)"}, "desorption_barrier_of_the_by_product_eV": {"r²SCAN+rVV10": 0.22, "rev-vdW-DF2": 0.15, "optB88-vdW": 0.23, "HSE06-D3(BJ)": 0.18, "ωB97M-V": 0.22, "spread": "0.08 eV (36%)"}, "vibrations": "calculated", "log10_prefactor_per_second_at_400_C": 12.8}, "log10_rate_of_the_fastest_reaction_per_site_per_second": {"r²SCAN+rVV10": [2.8, 2.0, 1.5], "rev-vdW-DF2": [1.8, 1.2, 0.9], "optB88-vdW": [3.5, 2.6, 2.1], "HSE06-D3(BJ)": [3.5, 2.6, 2.0], "ωB97M-V": [2.4, 1.7, 1.3], "spread": [1.7, 1.4, 1.2]}}}, "comparison": {"about": "These are calculated steps on ideal slabs, and no forecast of whether or where a film grows, even where the methods agree. A rule that we built on such steps called 22 of 50 published cases of selective deposition rightly (44%), where always saying “no selectivity” gets 25. What follows comes from the same states as the rates above. The precursor's uptake is how often an empty site gains it for at least a second. Where the bound molecule stays that long, every collision is assumed to count, less any that a calculated saddle before that state turns back. Otherwise it's the collisions times the chance of its likeliest reaction that leaves its central atom there. It has a range where a product can fall back or carry that atom off, or where the whole molecule, if it ignored its neighbours, would fill most sites but leaves within a second, as the further step that uses that state up takes a second or no time. Where r²SCAN+rVV10 has a by-product leave within that second, its calculated exit is the further step, and gives no range.", "log10_of_the_precursor's_uptake_on_Cu(111)_over_that_on_SiOCH": {"r²SCAN+rVV10": [1.3, "-0.2 to 2.0", "-2.3 to 2.5"], "rev-vdW-DF2": ["-2.8 to 2.3", "-4.8 to 2.7", "-6.1 to 2.8"], "optB88-vdW": ["-4.2 to 0.6", "-6.0 to 1.3", "-7.1 to 1.6"], "spread": [5.5, 5.8, 4.8]}, "at_400_C": "By r²SCAN+rVV10, on Cu(111) the precursor is taken up by reacting (TaCl₅ → TaCl₄* + Cl*), at about 10^2 s⁻¹, or at about 10^4 s⁻¹ if that product, which can fall back, is used up at once. On SiOCH the precursor is taken up by reacting (O–H* + TaCl₅ → O–TaCl₄* + HCl), at about 10^2 s⁻¹. Its calculated uptake is left undecided between the two by all 3 methods. It's over 1 s⁻¹ on both by r²SCAN+rVV10."}, "run_times": {"about": "Measured hours of all the calculations that this pair draws on, most of which other records share. A card is a GPU.", "programs": ["dft", "dft", "PET-MAD-S 1.6.0", "simple-dftd3 1.7"], "r²SCAN+rVV10": {"core_hours": 109.08}, "rev-vdW-DF2": {"core_hours": 11.69}, "optB88-vdW": {"core_hours": 12.17}, "HSE06-D3(BJ)": {"core_hours": 4.9}, "ωB97M-V": {"core_hours": 15.49, "card_hours": 0.01}, "searches, and other runs": {"core_hours": 51.07, "card_hours": 0.02}}}